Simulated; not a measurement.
{"formula": "Co3N", "space_group": "P6_322", "property": "a calculation that gave no result", "of": {"calculation": "a swap", "settings": {"elements": "electronegative"}}, "method": {"name": "a swap, for the crystal as relaxed in r²SCAN", "program": "dft"}, "notes": ["The remaining notes are on the crystal's structure and ground state.", "r²SCAN can give a metal moments that are too large, or that the real one lacks, and can choose the wrong order.", "r²SCAN puts the magnetic metals Cr, Fe and Co too low in energy beside many of their compounds, so this crystal's energy above the hull may be too high."], "caution": "The crystal's structure or ground state is in some doubt; see the notes after the results.", "structure": {"cell": {"a": 4.538, "c": 4.339}, "sites": [["Co", "6g", 0.3263, 0, 0], ["N", "2c", "1/3", "2/3", 0.25]], "relaxed_in": "r²SCAN", "starting_structure": "a calculated one from the Materials Cloud three-dimensional crystals database, as copied in the data set Massive Atomic Diversity"}, "ground_state": {"method": "r²SCAN", "program": "dft", "energy_above_hull_meV_per_atom": 174, "magnetic_order": "antiferromagnetic"}, "notes_on_the_results": {"notes": ["The calculation didn't finish.", "The remaining notes are on the crystal's structure and ground state.", "In its magnetic order, a distortion shifts atoms by up to 0.03 Å, which is averaged out in the structure that is given."]}, "run_times": {"this_calculation": ["The learned potential PET-OMat, relaxations of a supercell with an antisite pair (64 atoms, 2 defect positions): 18 s on 16 vCPUs (Intel Xeon).", "r²SCAN relaxation in a fixed cell (64 atoms, 3×3×3 k-mesh, spin-polarised, 18 steps): 3.3 h on 16 vCPUs (AMD EPYC).", "r²SCAN single point (64 atoms, 3×3×3 k-mesh, spin-polarised): 4.0 min on 16 vCPUs (AMD EPYC).", "r²SCAN relaxation in a fixed cell, with its SCF unconverged, 2 runs (64 atoms, 3×3×3 k-mesh, spin-polarised): 26 min and 1.9 h (1 step) on 16 vCPUs (AMD EPYC).", "r²SCAN relaxation in a fixed cell, out of memory (64 atoms, 3×3×3 k-mesh, spin-polarised): 6 s on 32 vCPUs (AMD EPYC).", "r²SCAN single point (16 atoms, 960 k-points, spin-polarised): 10 s on one H100 GPU.", "r²SCAN single point (16 atoms, 108 k-points, spin-polarised): 31 s on 4 vCPUs (AMD EPYC).", "Together these used 91 vCPU-hours and 10 s of an H100."]}}